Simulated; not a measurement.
{"formula": "Ni9GaAl2", "space_group": "P4/mmm", "property": "electric field gradients and quadrupole couplings", "method": {"name": "r²SCAN", "program": "our DFT code", "known_error": "In our tests on 74 crystals, none a known magnet or with a U, 83 quadrupole couplings lay typically 10% from the measured ones, but small ones can be far off, and in four salts with nearly degenerate d orbitals Fe's Mössbauer splittings were mostly 1.6 to 3 times too large."}, "notes": ["The gradients are for atoms at rest. Vzz is the tensor's principal value of largest size. A coupling is the size of eQVzz/h, for the isotope's tabulated quadrupole moment Q (Stone, IAEA, INDC(NDS)-0833, 2021). A site's number counts its element's sites in the structure's order.", "The gradient at Ni1, Ni2, Ni3 and Ni4 is less sure than the known error says. In our repeats of gradients over 0.3 × 10²¹ V/m² that passed our other checks, our DFT code's and VASP's sizes differed by over a quarter at 17 of 48 sites of Ni and 12 of 44 of Ir, against 4% of all others.", "The gradients are those of the magnetic state, whose order, uneven filling of the orbitals or slight distortion can give a site a gradient or an asymmetry that the structure's symmetry forbids. Where it makes a site's atoms differ, the largest is given. An NQR line leaves out the hyperfine field of that order, which would split it.", "The remaining notes are on the crystal's structure and ground state.", "r²SCAN can give a metal moments that are too large, or that the real one lacks, and can choose the wrong order."], "caution": "Some of these results are doubtful; see the notes after them.", "structure": {"cell": {"a": 3.53, "c": 10.597}, "sites": [["Ni", "1a", 0, 0, 0], ["Ni", "2e", 0, 0.5, 0.5], ["Ni", "2g", 0, 0, 0.3335], ["Ni", "4i", 0, 0.5, 0.1674], ["Ga", "1c", 0.5, 0.5, 0], ["Al", "2h", 0.5, 0.5, 0.3336]], "relaxed_in": "r²SCAN", "starting_structure": "a calculated one from the Alexandria database"}, "values": {"sites": {"Ni1": {"Vzz_1e21_V_per_m2": -1.67, "asymmetry": 0.0, "isotope": "61Ni", "quadrupole_coupling_size_MHz": 6.54, "highest_NQR_line_MHz": 3.27}, "Ni2": {"Vzz_1e21_V_per_m2": -1.49, "asymmetry": 0.07, "isotope": "61Ni", "quadrupole_coupling_size_MHz": 5.83, "highest_NQR_line_MHz": 2.92}, "Ni3": {"Vzz_1e21_V_per_m2": -1.65, "asymmetry": 0.0, "isotope": "61Ni", "quadrupole_coupling_size_MHz": 6.46, "highest_NQR_line_MHz": 3.23}, "Ni4": {"Vzz_1e21_V_per_m2": -1.78, "asymmetry": 0.03, "isotope": "61Ni", "quadrupole_coupling_size_MHz": 6.96, "highest_NQR_line_MHz": 3.48}, "Ga": {"Vzz_1e21_V_per_m2": 0.3, "asymmetry": 0.0, "isotope": "69Ga", "quadrupole_coupling_size_MHz": 1.23, "highest_NQR_line_MHz": 0.617}, "Al": {"Vzz_1e21_V_per_m2": -0.04, "asymmetry": 0.0, "Vzz_axis": "along c", "isotope": "27Al", "quadrupole_coupling_size_MHz": 0.143, "highest_NQR_line_MHz": 0.043}}}, "ground_state": {"method": "r²SCAN", "program": "our DFT code", "energy_above_hull_meV_per_atom": 0, "magnetic_order": "ferromagnetic"}, "notes_on_the_results": {"notes": ["At Al, a coarser mesh of k-points changes the gradient by 23%.", "By Löwdin's projections, Al's p orbital along the axis of Vzz holds 0.84 electrons, and the two across it 0.84 each on average. These counts move charge from anions to cations, so they compare only between sites with like neighbours, and to about 0.03 electron. In our tests an imbalance of under 0.2 electron followed the gradient poorly.", "At Ni1, Ni2, Ni3, Ni4 and Ga, a coarser mesh of k-points may change the gradient by up to a quarter, or by 0.04 × 10²¹ V/m² where it is small."]}, "run_times": {"this_property": ["Our DFT code, r²SCAN single point with electric field gradients, 2 runs (12 atoms, spin-polarised): 27 s (726 k-points) and 50 s (1,352 k-points) on 16 vCPUs (AMD EPYC).", "Our DFT code, r²SCAN single point (12 atoms, 726 k-points, spin-polarised): 38 s on 16 vCPUs (AMD EPYC).", "Together these used 31 vCPU-minutes."]}}